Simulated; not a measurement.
{"formula": "Co4NiRh2Pt2", "space_group": "C2/m", "property": "relaxed structure and formation energy", "method": {"name": "r²SCAN", "program": "dft", "known_error": "On magnetic metals in our tests, it missed measured formation enthalpies by 0.08 eV per atom and volumes by 2% on average. Its competing phases and elements may have used any of our builds. Put on one zero, their energies agreed within 0.13 meV per atom in nine of ten, but about one magnetic run in fifty ended in another state."}, "notes": ["A learned potential took the relaxation's first steps, and DFT finished it. No distortion of lower symmetry was looked for, except any that an order of spins or orbitals brings, so the crystal may be unstable against one.", "The values with spin–orbit coupling rest on a further run, with no atom moved and the spins started along c. All the others leave it out.", "The hull is built from a list of measured and predicted phases of these elements, in the same method. Most of those were relaxed by a learned potential and then loosely by DFT, which in a few left the potential's cell as it was.", "In our tests the cohesive energies of 22 transition metals missed by 0.4 eV per atom on average, and a compound carries its elements' errors in proportion.", "The states at the Fermi level are averaged over about 0.1 eV.", "A label such as Co1 counts that element's sites, in the structure's order.", "Our list of phases has no other structure of this formula, so none was compared.", "r²SCAN puts the magnetic metals Cr, Fe and Co too low in energy beside many of their compounds, so one that has been made can seem unstable, most of all where that element is among its competing phases. In our tests, the formation energies of CoSb, Co₂P, Zr₂Co, HfCo₂, FeGe, FeSi and Cr₃Si lay about 0.1 to 0.2 eV per atom above measured ones, but those of Pt's alloys with Cr or Fe (CrPt₃, FePt, FePt₃ and Fe₃Pt) lay about as far below.", "The magnetic orders were compared without spin–orbit coupling, which is strong on Rh, and can change which is lowest.", "r²SCAN can give a metal moments that are too large, or that the real one lacks, and can choose the wrong order."], "structure": {"cell": {"a": 11.194, "b": 3.663, "c": 5.902, "beta": 108.39}, "sites": [["Co", "4i", 0.2234, 0, 0.3452], ["Co", "4i", 0.4416, 0, 0.6619], ["Ni", "2a", 0, 0, 0], ["Rh", "4i", 0.1114, 0, 0.654], ["Pt", "4i", 0.3404, 0, 0.9923]], "relaxed_in": "r²SCAN", "before_relaxation": {"source": "a calculated one from the Alexandria database", "space_group": "C2/m", "cell": {"a": 11.168, "b": 3.712, "c": 5.937, "beta": 108.04}, "sites": [["Co", "4i", 0.2216, 0, 0.3432], ["Co", "4i", 0.4401, 0, 0.6594], ["Ni", "2a", 0, 0, 0], ["Rh", "4i", 0.1106, 0, 0.6562], ["Pt", "4i", 0.3401, 0, 0.9931]]}}, "values": {"formation_energy_eV_per_atom": -0.046, "energy_above_hull_meV_per_atom": 47, "cohesive_energy_eV_per_atom": 5.14, "band_gap_eV": 0.0, "states_at_fermi_level_per_eV_per_atom": 0.74, "unenhanced_sommerfeld_coefficient_mJ_per_K2_per_mol_of_atoms": 1.74, "density_g_per_cm3": 12.88, "volume_Å3_per_atom": 12.76, "magnetic_order": "ferromagnetic", "kind_of_order_is_decided_in_this_method": true, "net_moment_μB_per_formula_unit": 11.61, "formation_energy_with_spin_orbit_eV_per_atom": -0.042, "band_gap_with_spin_orbit_eV": 0.0, "states_at_fermi_level_with_spin_orbit_per_eV_per_atom": 0.75, "dimensions_of_bonding": 3, "is_polar": false, "nearest_neighbours_Å": {"Co–Rh": 2.52, "Co–Pt": 2.54, "Ni–Pt": 2.55}, "neighbours": {"Co1": "3 Rh (1 at 2.52 and 2 at 2.60 Å), 5 Co (2 at 2.52, 1 at 2.56 and 2 at 2.59 Å), 3 Pt (2 at 2.63 and 1 at 2.79 Å) and 1 Ni at 2.68 Å [cuboctahedron]", "Co2": "2 Pt at 2.54 and 2.64 Å, 4 Rh (2 at 2.55 and 2 at 2.65 Å), 4 Co (1 at 2.56, 2 at 2.59 and 1 at 2.63 Å) and 2 Ni at 2.63 Å [cuboctahedron]", "Ni": "4 Pt at 2.55 Å, 6 Co (4 at 2.63 and 2 at 2.68 Å) and 2 Rh at 2.71 Å [cuboctahedron]", "Rh": "7 Co at 2.52 to 2.65 Å, 1 Rh at 2.58 Å, 3 Pt (2 at 2.70 and 1 at 2.71 Å) and 1 Ni at 2.71 Å [cuboctahedron]", "Pt": "5 Co at 2.54 to 2.79 Å, 2 Ni at 2.55 Å, 3 Rh (2 at 2.70 and 1 at 2.71 Å) and 2 Pt at 2.75 Å [cuboctahedron]"}, "shortest_distances_of_other_pairs_Å": {"Ni–Ni": 3.66}, "lowest_mixture_of_other_formulas": [{"formula": "Co2NiPt", "space_group": "Cmcm", "share_of_atoms": 0.389, "formation_energy_eV_per_atom": -0.117, "structure_is_from": "our own calculations"}, {"formula": "Co3Pt", "space_group": "P6_3/mmc", "share_of_atoms": 0.278, "formation_energy_eV_per_atom": -0.117, "structure_is_from": "the Materials Project"}, {"formula": "Rh", "share_of_atoms": 0.222}, {"formula": "Co3NiPt4", "space_group": "I4/mmm", "share_of_atoms": 0.111, "formation_energy_eV_per_atom": -0.14, "structure_is_from": "Alexandria"}], "energy_above_that_mixture_meV_per_atom": 47}, "notes_on_the_results": {"notes": ["The formation energy is relative to ferromagnetic fcc Co (lower in r²SCAN than its usual form), ferromagnetic fcc Ni, fcc Rh and fcc Pt."]}, "run_times": {"relaxation_and_ground_state": ["The learned potential PET-OMat, first guess at the structure, which DFT may not use (9 atoms): 9 s on 4 vCPUs (AMD EPYC).", "r²SCAN single point, 2 runs (9 atoms): 11 s (432 k-points, light settings) and 19 s (80 k-points, spin-polarised) on 4 vCPUs (AMD EPYC).", "r²SCAN single point, 41 runs (spin-polarised): from 9 s (9 atoms, 432 k-points, light settings) to 87 s (18 atoms, 216 k-points, light settings) on 16 vCPUs, summing to 24 min.", "r²SCAN relaxation, 3 runs (spin-polarised): from 32 s (9 atoms, 360 k-points, 6 steps) to 45 s (18 atoms, 180 k-points, 8 steps) on 16 vCPUs (AMD EPYC), summing to 1.9 min.", "r²SCAN single point with band energies, 2 runs (9 atoms, 784 k-points, bands at 244 k-points, spin-polarised): 38 to 42 s each on 16 vCPUs.", "r²SCAN single point with density of states (9 atoms, 225 k-points, 1,800-point k-mesh for the density of states, spin-polarised): 24 s on 16 vCPUs (AMD EPYC).", "r²SCAN+SOC single point with density of states (9 atoms, 225 k-points, 1,800-point k-mesh for the density of states): 77 s on 16 vCPUs (AMD EPYC).", "Together these used 7.7 vCPU-hours."]}}